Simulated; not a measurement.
{"title": "Sn dissolved in RhSi", "series": ["Guests in RhSi, between the sites", "Guests in RhSi, on the Rh site", "Guests in RhSi, on the Si site", "Sn in silicides, between the sites", "Sn in silicides, on a metal's site", "Sn in silicides, on a non-metal's site"], "method": "Plane-wave PAW DFT in our DFT code, in a neutral periodic cell of the ideal crystal, of fixed size, at 0 K, with no zero-point energy or spin–orbit coupling. The learned potential PET-OMat-S 1.0 proposed starting structures, and gives none of the values. r²SCAN relaxed them with quicker settings: a 2×2×2 k-mesh, a smearing of 0.2 eV, coarser grids, larger cores for a host's late metals, and plane waves that fade out around 390 eV. r²SCAN's energies are single points at those structures, on a 6×6×5 mesh (interpolated from a coarser one) with that cutoff at 450 eV and a search for lower electronic and magnetic states, and are extrapolated from a smearing of 0.1 eV to none. PBEsol, RPBE and optB86b-vdW gave single points on the coarse mesh, with spin only where r²SCAN has moments and with those structures stretched to each one's own lattice, and take r²SCAN's correction for the mesh.", "definitions": "A solution energy is that of putting one guest atom in the crystal, and is positive where that costs energy. The guest comes from white (β) Sn. A removed host atom goes to a reservoir at either of two limits. Each is where the host meets that pure element (face-centred cubic Rh; diamond-cubic Si) or, if that comes first, where the other element's vacancies cost nothing. Each method has its own limits, which are named as in r²SCAN. These are outer bounds, which ignore antisites, the host's other compounds and any that the guest would form. A relaxation volume is by how much the defect would swell the crystal at a fixed shape (which the bulk modulus also assumes), from the cell's pressure. The strain energy is roughly what that swelling would take off the solution energy, and hasn't been taken off. A route's highest saddle includes the making of any vacancy, and so is its activation energy in equilibrium, along its easiest direction. Routes and sites that aren't listed aren't compared, and may be lower.", "known_errors": "These solution energies haven't been checked against measurements. Interstitials' barriers in compounds haven't been checked against measurements. In compounds, activation energies were on average 51% off the measured ones, and 9 of 10 were too high. That misses our mark for the values. In tests, a final mesh 1.6 times as dense moved 9 solution energies by 0.03 eV on average (0.9% of their size, and 0.06 eV at most). Cells of twice the size moved 15 solution energies by 0.05 eV on average (1.4% of their size, and 0.19 eV at most). VASP in our DFT code's place moved 9 solution energies by 0.01 eV on average (0.3% of their size, and 0.03 eV at most).", "host": {"name": "RhSi", "structure": "MnP type", "space_group": "Pnma (62)", "r²SCAN lattice constants, Å": [5.545, 3.092, 6.376], "r²SCAN bulk modulus, GPa": 218, "supercell": "96 sites, at least 11.26 Å from their images", "formation energy, eV per atom": {"r²SCAN": -0.85, "PBEsol": -0.88, "RPBE": -0.79, "optB86b-vdW": -0.78}, "r²SCAN mean Bader charges, e": {"Rh": -0.81, "Si": 0.81}, "r²SCAN chemical potentials, in eV from the pure elements'": {"Rh-rich": {"Rh": 0.0, "Si": -1.69}, "Si-rich": {"Rh": -1.69, "Si": 0.0}}}, "sites": {"on the Rh site": {"solution energy, eV": {"against pure Rh": {"r²SCAN": 3.43, "PBEsol": 3.47, "RPBE": 3.28, "optB86b-vdW": 3.26}, "Rh-rich": {"r²SCAN": 3.43, "PBEsol": 3.47, "RPBE": 3.28, "optB86b-vdW": 3.26}, "Si-rich": {"r²SCAN": 1.74, "PBEsol": 1.7, "RPBE": 1.7, "optB86b-vdW": 1.69}}, "agreement": "r²SCAN, PBEsol, RPBE and optB86b-vdW put its value against pure Rh from 3.26 to 3.47 eV, a spread of 6% of r²SCAN's value.", "in r²SCAN": {"guest's nearest atoms' distances, Å": {"Si": [2.61, 2.68, 2.68, 2.71, 2.71, 2.84], "Rh": [2.75, 2.78, 2.83, 2.83, 3.12, 3.12]}, "guest's Bader charge, e": 0.54, "guest's Bader volume, Å³": 16.3, "guest's moment, μB": 0.0, "relaxation volume, Å³": 11.4, "those distances in the perfect crystal, Å": {"Si": [2.41, 2.41, 2.42, 2.47, 2.51, 2.51], "Rh": [2.84, 2.84, 3.01, 3.01, 3.09, 3.09]}, "guest's distance from the site, Å": 0.16, "largest move of a host atom, Å": 0.31, "strain energy of the fixed cell, eV": 0.07, "atoms around the guest (x y z from it, Å)": "Si -1.95 0.00 -1.74; Si 1.89 1.71 -0.84; Si 1.89 -1.71 -0.84; Si -1.09 -1.72 1.79; Si -1.09 1.72 1.79; Rh 2.66 0.00 0.71; Rh -2.68 0.00 0.76; Rh -0.01 1.52 -2.38; Rh -0.01 -1.52 -2.38; Si 1.12 0.00 2.61; Rh 0.02 3.12 0.16; Rh 0.02 -3.12 0.16"}}, "on the Si site": {"solution energy, eV": {"against pure Si": {"r²SCAN": 1.38, "PBEsol": 1.57, "RPBE": 1.41, "optB86b-vdW": 1.37}, "Rh-rich": {"r²SCAN": -0.31, "PBEsol": -0.2, "RPBE": -0.17, "optB86b-vdW": -0.2}, "Si-rich": {"r²SCAN": 1.38, "PBEsol": 1.57, "RPBE": 1.41, "optB86b-vdW": 1.37}}, "agreement": "r²SCAN, PBEsol, RPBE and optB86b-vdW put its value against pure Si from 1.37 to 1.57 eV, a spread of 14% of r²SCAN's value.", "in r²SCAN": {"guest's nearest atoms' distances, Å": {"Rh": [2.57, 2.57, 2.57, 2.61, 2.61, 2.64], "Si": [2.76, 2.76, 3.16, 3.16]}, "guest's Bader charge, e": 0.76, "guest's Bader volume, Å³": 15.1, "guest's moment, μB": 0.0, "relaxation volume, Å³": 9.4, "those distances in the perfect crystal, Å": {"Rh": [2.41, 2.41, 2.42, 2.47, 2.51, 2.51], "Si": [2.66, 2.66, 3.09, 3.09]}, "guest's distance from the site, Å": 0.1, "largest move of a host atom, Å": 0.23, "strain energy of the fixed cell, eV": 0.05, "atoms around the guest (x y z from it, Å)": "Rh -1.09 -1.76 1.51; Rh -1.09 1.76 1.51; Rh 1.82 0.00 -1.82; Rh 1.76 -1.72 0.87; Rh 1.76 1.72 0.87; Rh -1.06 0.00 -2.42; Si -2.10 1.58 -0.82; Si -2.10 -1.58 -0.82; Si -0.02 3.15 -0.10; Si -0.02 -3.15 -0.10"}}, "added, as an interstitial": {"solution energy, eV": {"r²SCAN": 3.25, "PBEsol": 3.54, "RPBE": 3.23, "optB86b-vdW": 3.3}, "agreement": "r²SCAN, PBEsol, RPBE and optB86b-vdW put it from 3.23 to 3.54 eV, a spread of 10% of r²SCAN's value.", "in r²SCAN": {"form": "The guest is on a site of Si, 0.15 Å from its centre. An atom of Si (4.7 Å from the guest) lies off the sites, 2.26 Å from an atom of Si.", "guest's nearest atoms' distances, Å": {"Rh": [2.56, 2.57, 2.58, 2.65, 2.66, 2.69], "Si": [2.78, 2.79, 3.16, 3.22]}, "guest's Bader charge, e": 0.76, "guest's Bader volume, Å³": 15.3, "guest's moment, μB": 0.0, "relaxation volume, Å³": 24.3, "atoms around the guest (x y z from it, Å)": "Rh -1.77 0.01 1.85; Rh 1.13 1.78 -1.47; Rh 1.13 -1.81 -1.45; Rh -1.70 -1.89 -0.74; Rh -1.79 1.73 -0.95; Rh 1.11 -0.01 2.45; Si 2.13 -1.58 0.86; Si 2.14 1.56 0.88; Si 0.05 3.15 0.13; Si 0.10 -3.22 0.18; Si -2.69 -0.28 -1.98", "strain energy of the fixed cell, eV": 0.31}}}, "compared": {"Rh-rich": {"lowest of these sites": {"r²SCAN": "Si site", "PBEsol": "Si site", "RPBE": "Si site", "optB86b-vdW": "Si site"}, "each route's highest saddle over the guest on its lowest site, eV": {"as an interstitial": {"r²SCAN": 5.98, "PBEsol": 6.17, "RPBE": 5.6, "optB86b-vdW": 5.86}, "by Si vacancies": {"r²SCAN": 2.46, "PBEsol": 2.62, "RPBE": 2.2, "optB86b-vdW": 2.57}}, "lowest of these routes": {"r²SCAN": "by Si vacancies", "PBEsol": "by Si vacancies", "RPBE": "by Si vacancies", "optB86b-vdW": "by Si vacancies"}}, "Si-rich": {"lowest of these sites": {"r²SCAN": "Si site", "PBEsol": "Si site", "RPBE": "Si site", "optB86b-vdW": "Si site"}, "each route's highest saddle over the guest on its lowest site, eV": {"as an interstitial": {"r²SCAN": 4.29, "PBEsol": 4.4, "RPBE": 4.02, "optB86b-vdW": 4.29}, "by Si vacancies": {"r²SCAN": 4.15, "PBEsol": 4.39, "RPBE": 3.78, "optB86b-vdW": 4.13}}, "lowest of these routes": {"r²SCAN": "by Si vacancies", "PBEsol": "by Si vacancies", "RPBE": "by Si vacancies", "optB86b-vdW": "by Si vacancies"}}}, "run_times": ["r²SCAN relaxation of the perfect supercell, in our DFT code (96 atoms): 36 s on 16 vCPUs (AMD EPYC).", "r²SCAN single points at the full cutoff, on the fine mesh with a search for lower electronic states, and on the coarse mesh, in our DFT code, 9 runs (96 to 97 atoms): 25 to 65 s each on one H100.", "single points in PBEsol, RPBE, optB86b-vdW, in our DFT code, 4 runs (96 to 97 atoms): 8 to 26 s each on one H100.", "relaxations of a reference crystal or molecule in each functional, in our DFT code, 8 runs (1 to 8 atoms): 6 to 69 s each on 8 vCPUs (AMD EPYC).", "a search for single sites' forms with the learned potential PET-OMat-S 1.0, which only proposes structures, 2 runs (96 atoms): 54 to 74 s each on 4 vCPUs (AMD EPYC).", "r²SCAN relaxations of one site, in our DFT code, 2 runs (96 atoms): 40 to 58 s each on 8 vCPUs (AMD EPYC 9755).", "a search for forms and paths with the learned potential PET-OMat-S 1.0, which only proposes structures, 2 runs (97 atoms): 2,372 to 2,601 s each on 8 vCPUs (AMD EPYC).", "a stretch of the search for the lowest path, which is many r²SCAN relaxations and elastic bands, in our DFT code (97 atoms): 259 s on one H100."]}